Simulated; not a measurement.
{"property": "hyperfine couplings of a paramagnetic defect, as ESR and ENDOR would see them", "host": "4H-SiC", "formula": "SiC", "defect": "Mg on a site of Si next to P on a site of Si", "symbol": "Mg_Si–P_Si", "charge": 0, "spin_S": "1/2", "lies_on": "the quasi-cubic site of Si and the quasi-cubic site of Si", "method": "Every coupling is calculated by DFT, and not measured, in the plane-wave PAW program VASP 6.6.1 (a patched build), with the tensors as in Szász, Hornos, Marsman and Gali (Phys. Rev. B 88, 075202). Each is under its method's name: the screened hybrid HSE06; DD-PBE0, an unscreened hybrid with a share of 1/ε∞ = 0.151 of exact exchange (with ε∞ from r²SCAN in our DFT code); the meta-GGA r²SCAN; or the GGA PBEsol. With less exact exchange a trapped carrier tends to spread further. The cell has 160 sites, on r²SCAN's lattice from our DFT code, with the Γ point alone, a cutoff of 405 eV and the PAW files C, Mg_pv, P_GW and Si_GW. The starting structure and the spin came from an earlier search over sites, shapes and spins, in r²SCAN and HSE06 in our DFT code. HSE06 relaxed it at that spin, aiming at forces under 0.05 eV/Å. Each method was then made self-consistent at that one structure and spin, from HSE06's orbitals. To show the one k-point's error, which is probably smaller in the hybrids, PBEsol was also run on a 2×2×2 Monkhorst–Pack mesh. The contact term includes VASP's perturbative term for the core's polarisation at C, which VASP finds with a GGA's potential in every method. It leaves out the frozen core's polarisation at Mg, P and Si. The calculation is scalar-relativistic, with no spin–orbit coupling, and so has no g shift and no orbital term. It has no vibrations either. Nuclear spins, moments and abundances are from EasySpin's table, after Stone (IAEA INDC(NDS)-0658 and 0650).", "lab_check": "For nuclei other than transition-metal guests' own, the method passed its check against 73 measured couplings of 45 centres: HSE06's median error in a coupling's size was 7%, with 65 within 30%. DD-PBE0's was 7%, r²SCAN's 10% and PBEsol's 19%. HSE06's median error in 16 measured quadrupole couplings' sizes was 8%, and 58 of 71 centres had the point group of their source's model. Signs weren't checked, and many of the measured values were read from abstracts or from others' tables. Another 8 measured centres have no finished calculation.", "known_error": "In tests in HSE06 on a few centres, the largest coupling of the atom with the most spin changed by up to 7% in a cell twice as large (5 centres, in SiC, AlN, Si₃N₄ and HfO₂), by up to 3% with a higher cutoff and finer grids (9 centres), and by under 1% when relaxed further (10). In the first two of those tests, weaker couplings changed by up to 11% and 6%. All of those were at the Γ point. For five more centres in smaller cells of InGaZnO₄, In₂O₃ and ZnO, three of them at a mean-value point, the higher cutoff and finer grids changed none by over 4%. In narrower gaps the spin reaches further, and the errors are larger: for Se⁺ in Si, in PBEsol, 512 sites on a mesh changed the nearest Si's coupling by about 20%, and a weaker one by over a factor of two. Each PAW file was tested on a few small radicals or free ions, against all-electron X2C in PySCF in the same functional, with the coupling's operator by our own code. Each isotope below has VASP's error in a for the worst test with s-like spin, and for the worst with pure p or d spin, whose a comes from polarisation alone, where there was such a test. Those errors are percentages of the all-electron HSE06 value, and a positive one lies on the side away from zero. With p or d spin, much of r²SCAN's and PBEsol's difference from HSE06 in a is this error in the core's treatment, so b and the atoms' spins compare the functionals more fairly. The field gradients weren't tested in that way. Quadrupole couplings of B, Zn, Ga, Ge and In may be somewhat off. Searching 61 defects again, with three times the random moves, found a lower state at 7 of their 183 stable charges (4%).", "definitions": "Couplings are for H = S·A·I, with the state's whole spin S, and include the sign of the isotope's magnetic moment. The isotropic part a is the contact term. The axial part b is half of the dipolar principal value of largest size, so an axial tensor has a + 2b along its axis and a − b across it. At g = 2, 28.0 MHz splits a line by 1 mT. Vzz is the electric field gradient's principal value of largest size, and η is |Vxx − Vyy|/|Vzz|. In the methods other than HSE06, b and Vzz are from the principal values whose axes lie nearest to HSE06's. An atom's spin is the net spin, in electrons, of all the space that is nearer to it than to any other atom, so a vacancy's is shared among its neighbours. The parts by angular momentum are those within its PAW sphere, which misses much of a diffuse orbital and can take in some of a neighbour's. Places are in Å from the defect's middle. They and the axes are in the Cartesian frame of the primitive cell below. A small v is a vacancy.", "structure_in_HSE06": {"in_words": "One P lies on a 4-fold site of Si, with 4 C at 1.74 to 1.84 Å. One Mg lies on a 4-fold site of Si, with 4 C at 2.06 to 2.19 Å. Those two atoms are 3.10 Å apart.", "atoms_as_element_x_y_z_spin": ["P 0.77 -1.35 0.00 0.00", "Mg -0.77 1.35 0.00 0.05", "C 0.89 0.26 -0.66 0.02", "C 2.23 -2.24 -0.58 0.00", "C -0.73 -2.21 -0.59 0.00", "C 0.74 -1.35 1.83 0.00", "C -0.81 3.29 -0.69 0.05", "C -0.82 1.31 2.08 0.04", "C -2.57 0.31 -0.70 0.56"]}, "spin_on_all_atoms_by_element": {"HSE06": {"C": 0.92, "Mg": 0.05, "P": 0.0, "Si": 0.03}, "DD-PBE0": {"C": 0.91, "Mg": 0.05, "P": 0.0, "Si": 0.04}, "r²SCAN": {"C": 0.92, "Mg": 0.05, "P": 0.0, "Si": 0.03}, "PBEsol": {"C": 0.88, "Mg": 0.04, "P": 0.0, "Si": 0.07}, "PBEsol on the mesh": {"C": 0.88, "Mg": 0.05, "P": 0.0, "Si": 0.07}}, "isotopes": {"²⁵Mg": {"I": "5/2", "γ/2π_MHz/T": -2.608, "Q_barn": 0.199, "natural_abundance_percent": 10.0, "tests_on_radicals": {"with s-like spin": {"all_electron_a_in_HSE06_MHz": -177, "VASP's_error_percent": {"HSE06": 0, "r²SCAN": -6, "PBEsol": 0}}, "VASP's_error_in_b_in_HSE06_percent": 1}}, "³¹P": {"I": "1/2", "γ/2π_MHz/T": 17.251, "natural_abundance_percent": 100.0, "tests_on_radicals": {"with s-like spin": {"all_electron_a_in_HSE06_MHz": 1159, "VASP's_error_percent": {"HSE06": 2, "r²SCAN": -4, "PBEsol": 3}}, "with pure p spin": {"all_electron_a_in_HSE06_MHz": 131, "VASP's_error_percent": {"HSE06": 14, "r²SCAN": -21, "PBEsol": 31}}, "VASP's_error_in_b_in_HSE06_percent": -1}}, "¹³C": {"I": "1/2", "γ/2π_MHz/T": 10.708, "natural_abundance_percent": 1.07, "tests_on_radicals": {"with s-like spin": {"all_electron_a_in_HSE06_MHz": 288, "VASP's_error_percent": {"HSE06": 1, "r²SCAN": 9, "PBEsol": 5}}, "with pure p spin": {"all_electron_a_in_HSE06_MHz": 83.2, "VASP's_error_percent": {"HSE06": 5, "r²SCAN": 40, "PBEsol": 19}}, "VASP's_error_in_b_in_HSE06_percent": 3}}, "²⁹Si": {"I": "1/2", "γ/2π_MHz/T": -8.465, "natural_abundance_percent": 4.6832, "tests_on_radicals": {"with s-like spin": {"all_electron_a_in_HSE06_MHz": -416, "VASP's_error_percent": {"HSE06": 1, "r²SCAN": -5, "PBEsol": 2}}, "with pure p spin": {"all_electron_a_in_HSE06_MHz": -145, "VASP's_error_percent": {"HSE06": 3, "r²SCAN": -15, "PBEsol": 8}}, "VASP's_error_in_b_in_HSE06_percent": -1}}}, "about_the_shells": "No symmetry was imposed on the runs. The approximate point group has those of the crystal's operations that keep the nearby atoms within 0.07 Å (0.2 Å in a flexible network, if its bonds match), and the main spins and their couplings within 15%, in HSE06 or on a mesh if one was run. Spins and tensors are averaged over it, since the supercell and its k-point often have less symmetry than the defect. Where they split like nuclei by more than that, the group found is too low. A shell is the nuclei of one element that lie about as far from the defect's middle and whose principal values match within about 5% of the largest, by symmetry or by chance. Its values are their mean, and its place, neighbours and axis are those of one of them. Only the defect's own atoms, those with the most spin and the most strongly coupled are given, and none that lies nearly as close to the defect's image in the next cell. The values are for one frozen structure, whose spin can be gathered on fewer atoms than ESR finds. A real centre that hops or tunnels between like distortions shows their average, and one on another of the host's sites may differ.", "approximate_point_group": "C1", "shells": [{"nucleus": "²⁵Mg", "count": 1, "role": "the defect's own", "place_Å": "-0.77 1.35 0.00", "from_the_nearest_atom_with_the_most_spin_Å": 2.19, "neighbours": "4 C at 2.06 to 2.19 Å", "spin_on_each_atom": {"HSE06": 0.051, "DD-PBE0": 0.048, "r²SCAN": 0.048, "PBEsol": 0.042, "PBEsol on the mesh": 0.047}, "spin_in_its_sphere_in_HSE06": {"s": -0.002, "p": 0.015, "d": 0.006}, "isotropic_a_MHz": {"HSE06": 5.54, "DD-PBE0": 5.41, "r²SCAN": 3.92, "PBEsol": 2.34, "PBEsol on the mesh": 2.6}, "axial_b_MHz": {"HSE06": -3.22, "DD-PBE0": -3.02, "r²SCAN": -3.03, "PBEsol": -2.44, "PBEsol on the mesh": -2.69}, "principal_values_in_HSE06_MHz": [8.78, 8.76, -0.9], "axis_of_b_in_HSE06": "0.76 0.54 0.37", "quadrupole_coupling_eQVzz/h_MHz": {"HSE06": 16.8, "DD-PBE0": 15.6, "r²SCAN": 15.3, "PBEsol": 12.3, "PBEsol on the mesh": 13.0}, "η_in_HSE06": 0.34}, {"nucleus": "³¹P", "count": 1, "role": "the defect's own", "place_Å": "0.77 -1.35 0.00", "from_the_nearest_atom_with_the_most_spin_Å": 3.79, "neighbours": "4 C at 1.74 to 1.84 Å", "spin_on_each_atom": {"HSE06": 0.0, "DD-PBE0": 0.0, "r²SCAN": 0.0, "PBEsol": 0.001, "PBEsol on the mesh": 0.0}, "isotropic_a_MHz": {"HSE06": -5.28, "DD-PBE0": -4.68, "r²SCAN": -4.99, "PBEsol": -3.41, "PBEsol on the mesh": -3.6}, "axial_b_MHz": {"HSE06": 0.49, "DD-PBE0": 0.48, "r²SCAN": 0.5, "PBEsol": 0.53, "PBEsol on the mesh": 0.3}, "principal_values_in_HSE06_MHz": [-5.81, -5.73, -4.3], "axis_of_b_in_HSE06": "-0.64 0.76 -0.08"}, {"nucleus": "¹³C", "count": 1, "role": "the one with the most spin in HSE06", "place_Å": "-2.57 0.30 -0.70", "neighbours": "3 Si at 1.85 to 1.87 Å and 1 Mg at 2.19 Å", "spin_on_each_atom": {"HSE06": 0.557, "DD-PBE0": 0.505, "r²SCAN": 0.507, "PBEsol": 0.373, "PBEsol on the mesh": 0.401}, "spin_in_its_sphere_in_HSE06": {"s": 0.017, "p": 0.294}, "isotropic_a_MHz": {"HSE06": 48.1, "DD-PBE0": 39.6, "r²SCAN": 79.0, "PBEsol": 26.0, "PBEsol on the mesh": 28.3}, "core's_part_of_a_in_HSE06_MHz": -60.2, "axial_b_MHz": {"HSE06": 52.2, "DD-PBE0": 47.8, "r²SCAN": 49.4, "PBEsol": 34.7, "PBEsol on the mesh": 37.4}, "principal_values_in_HSE06_MHz": [153, -4.16, -4.11], "axis_of_b_in_HSE06": "0.81 0.49 0.31"}, {"nucleus": "²⁹Si", "count": 1, "place_Å": "-2.34 -1.37 0.04", "from_the_nearest_atom_with_the_most_spin_Å": 1.85, "neighbours": "4 C at 1.85 to 1.91 Å", "spin_on_each_atom": {"HSE06": 0.003, "DD-PBE0": 0.004, "r²SCAN": 0.001, "PBEsol": 0.008, "PBEsol on the mesh": 0.008}, "spin_in_its_sphere_in_HSE06": {"s": -0.003, "p": -0.007, "d": 0.01}, "isotropic_a_MHz": {"HSE06": 30.6, "DD-PBE0": 26.6, "r²SCAN": 27.3, "PBEsol": 17.3, "PBEsol on the mesh": 17.5}, "axial_b_MHz": {"HSE06": 0.67, "DD-PBE0": 0.54, "r²SCAN": 0.69, "PBEsol": 0.22, "PBEsol on the mesh": 0.21}, "principal_values_in_HSE06_MHz": [32.0, 30.4, 29.5], "axis_of_b_in_HSE06": "0.86 0.19 0.48"}, {"nucleus": "²⁹Si", "count": 1, "place_Å": "-3.92 1.34 0.03", "from_the_nearest_atom_with_the_most_spin_Å": 1.85, "neighbours": "4 C at 1.85 to 1.89 Å", "spin_on_each_atom": {"HSE06": 0.001, "DD-PBE0": 0.002, "r²SCAN": -0.001, "PBEsol": 0.005, "PBEsol on the mesh": 0.006}, "spin_in_its_sphere_in_HSE06": {"s": -0.003, "p": -0.008, "d": 0.009}, "isotropic_a_MHz": {"HSE06": 29.2, "DD-PBE0": 25.4, "r²SCAN": 26.1, "PBEsol": 16.7, "PBEsol on the mesh": 17.2}, "axial_b_MHz": {"HSE06": 0.46, "DD-PBE0": 0.36, "r²SCAN": 0.55, "PBEsol": -0.36, "PBEsol on the mesh": 0.25}, "principal_values_in_HSE06_MHz": [30.1, 28.8, 28.6], "axis_of_b_in_HSE06": "0.43 0.74 0.52"}, {"nucleus": "²⁹Si", "count": 1, "place_Å": "-2.36 0.42 -2.55", "from_the_nearest_atom_with_the_most_spin_Å": 1.87, "neighbours": "4 C at 1.87 to 1.89 Å", "spin_on_each_atom": {"HSE06": 0.006, "DD-PBE0": 0.007, "r²SCAN": 0.004, "PBEsol": 0.01, "PBEsol on the mesh": 0.01}, "spin_in_its_sphere_in_HSE06": {"s": -0.003, "p": -0.007, "d": 0.011}, "isotropic_a_MHz": {"HSE06": 27.9, "DD-PBE0": 24.4, "r²SCAN": 25.3, "PBEsol": 15.8, "PBEsol on the mesh": 16.8}, "axial_b_MHz": {"HSE06": 0.52, "DD-PBE0": 0.39, "r²SCAN": 0.42, "PBEsol": 0.08, "PBEsol on the mesh": 0.02}, "principal_values_in_HSE06_MHz": [29.0, 27.9, 26.9]}, {"nucleus": "¹³C", "count": 1, "place_Å": "-5.44 0.43 -0.61", "from_the_nearest_atom_with_the_most_spin_Å": 2.88, "neighbours": "4 Si at 1.88 to 1.90 Å", "spin_on_each_atom": {"HSE06": 0.056, "DD-PBE0": 0.056, "r²SCAN": 0.057, "PBEsol": 0.053, "PBEsol on the mesh": 0.054}, "spin_in_its_sphere_in_HSE06": {"s": 0.003, "p": 0.033}, "isotropic_a_MHz": {"HSE06": 16.6, "DD-PBE0": 14.6, "r²SCAN": 18.5, "PBEsol": 11.2, "PBEsol on the mesh": 11.0}, "core's_part_of_a_in_HSE06_MHz": -6.54, "axial_b_MHz": {"HSE06": 6.18, "DD-PBE0": 6.22, "r²SCAN": 6.34, "PBEsol": 5.67, "PBEsol on the mesh": 5.74}, "principal_values_in_HSE06_MHz": [28.9, 10.5, 10.3], "axis_of_b_in_HSE06": "0.97 0.23 0.09"}, {"nucleus": "¹³C", "count": 1, "place_Å": "-3.87 -2.25 -0.61", "from_the_nearest_atom_with_the_most_spin_Å": 2.87, "neighbours": "4 Si at 1.88 to 1.90 Å", "spin_on_each_atom": {"HSE06": 0.057, "DD-PBE0": 0.058, "r²SCAN": 0.058, "PBEsol": 0.055, "PBEsol on the mesh": 0.054}, "spin_in_its_sphere_in_HSE06": {"s": 0.003, "p": 0.034}, "isotropic_a_MHz": {"HSE06": 15.9, "DD-PBE0": 13.9, "r²SCAN": 18.2, "PBEsol": 10.7, "PBEsol on the mesh": 11.5}, "core's_part_of_a_in_HSE06_MHz": -6.74, "axial_b_MHz": {"HSE06": 6.36, "DD-PBE0": 6.4, "r²SCAN": 6.53, "PBEsol": 5.93, "PBEsol on the mesh": 5.72}, "principal_values_in_HSE06_MHz": [28.6, 9.63, 9.5], "axis_of_b_in_HSE06": "0.63 0.76 0.14"}], "agreement_between_methods": {"about": "Each is against HSE06. The overlap is 1 − Σ|s − s′|/Σ(|s| + |s′|) over all atoms, and is 1 where their spins are the same. The counts and the mean are over the shells above that have a principal value of 5 MHz or more in HSE06, and the mean is of the changes' sizes, in the principal value whose axis lies nearest to that of HSE06's largest.", "DD-PBE0": {"overlap_of_the_atoms'_spins": 0.94, "shells_with_the_same_sign_of_a": "8 of 8", "same_strongest_shell": true, "mean_change_in_the_largest_principal_value_percent": 10}, "r²SCAN": {"overlap_of_the_atoms'_spins": 0.94, "shells_with_the_same_sign_of_a": "8 of 8", "same_strongest_shell": true, "mean_change_in_the_largest_principal_value_percent": 11}, "PBEsol": {"overlap_of_the_atoms'_spins": 0.8, "shells_with_the_same_sign_of_a": "8 of 8", "same_strongest_shell": true, "mean_change_in_the_largest_principal_value_percent": 36}}, "host_crystal": {"space_group": "P6_3mc", "primitive_cell_Å": ["3.0779 0.0000 0.0000", "-1.5390 2.6655 0.0000", "0.0000 0.0000 10.0772"], "supercell_matrix": [[0, 4, 0], [2, -1, -1], [-5, -2, 0]], "nearest_image_Å": 12.3}, "run_times": ["a rough start in PBEsol or PBEsol+U, an HSE06 relaxation, and the couplings in HSE06 and then in the three other methods, and in PBEsol on a mesh, in VASP (160 atoms): 2,970 s on 16 vCPUs (AMD EPYC)."]}